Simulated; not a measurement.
{"formula": "Y2NiPt3Ga2", "space_group": "P3m1", "property": "electric field gradients and quadrupole couplings", "method": {"name": "r²SCAN", "program": "our DFT code", "known_error": "These runs use's own PAW data, which differ from the ground state's."}, "notes": ["The gradients are for atoms at rest. Vzz is the tensor's principal value of largest size. A coupling is the size of eQVzz/h, for the isotope's tabulated quadrupole moment Q (Stone, IAEA, INDC(NDS)-0833, 2021). A site's number counts its element's sites in the structure's order.", "Spin–orbit coupling is left out, which can move the gradients at and beside Pt. In our tests it moved some heavy elements' by next to nothing, and Bi's in Bi₂Se₃ by over half.", "At Y1, Y2, Ni, Ga1 and Ga2, a coarser mesh of k-points may change the gradient by up to a quarter, or by 0.04 × 10²¹ V/m² where it is small."], "structure": {"cell": {"a": 4.295, "c": 9.076}, "sites": [["Y", "1a", 0, 0, 0], ["Y", "1b", "1/3", "2/3", 0.4924], ["Ni", "1a", 0, 0, 0.3173], ["Pt", "1a", 0, 0, 0.6554], ["Pt", "1b", "1/3", "2/3", 0.1763], ["Pt", "1b", "1/3", "2/3", 0.8282], ["Ga", "1c", "2/3", "1/3", 0.2515], ["Ga", "1c", "2/3", "1/3", 0.7448]], "relaxed_in": "r²SCAN", "starting_structure": "a calculated one from the Open Quantum Materials Database"}, "values": {"sites": {"Y1": {"Vzz_1e21_V_per_m2": -3.93, "asymmetry": 0.0}, "Y2": {"Vzz_1e21_V_per_m2": -5.91, "asymmetry": 0.0}, "Ni": {"Vzz_1e21_V_per_m2": -2.83, "asymmetry": 0.0, "isotope": "61Ni", "quadrupole_coupling_size_MHz": 11.1, "highest_NQR_line_MHz": 5.54}, "Pt1": {"Vzz_1e21_V_per_m2": -8.75, "asymmetry": 0.0, "Vzz_axis": "along c"}, "Pt2": {"Vzz_1e21_V_per_m2": 6.16, "asymmetry": 0.0, "Vzz_axis": "along c (towards a neighbouring Y)"}, "Pt3": {"Vzz_1e21_V_per_m2": -3.92, "asymmetry": 0.0, "Vzz_axis": "along c"}, "Ga1": {"Vzz_1e21_V_per_m2": 10.1, "asymmetry": 0.0, "isotope": "69Ga", "quadrupole_coupling_size_MHz": 41.8, "highest_NQR_line_MHz": 20.9}, "Ga2": {"Vzz_1e21_V_per_m2": 7.49, "asymmetry": 0.0, "isotope": "69Ga", "quadrupole_coupling_size_MHz": 31.0, "highest_NQR_line_MHz": 15.5}}}, "ground_state": {"method": "r²SCAN", "program": "our DFT code", "energy_above_hull_meV_per_atom": 51, "magnetic_order": "none"}, "notes_on_the_results": {"notes": ["By Löwdin's projections in our DFT code, Pt1's d orbitals hold 9.04 electrons, and dxy + dx²−y² − (dxz + dyz)/2 − dz² is −0.08, with z along the axis of Vzz; Pt2's d orbitals hold 9.03 electrons, and dxy + dx²−y² − (dxz + dyz)/2 − dz² is −0.08, with z along the axis of Vzz; Pt3's d orbitals hold 9.05 electrons, and dxy + dx²−y² − (dxz + dyz)/2 − dz² is −0.09, with z along the axis of Vzz. These counts move charge from anions to cations, so they compare only between sites with like neighbours, and to about 0.03 electron. A positive imbalance makes Vzz more positive, but uneven p orbitals, which aren't counted, often outweigh it.", "The gradient at Pt1, Pt2 and Pt3 is what is left of large parts that cancel.", "The gradient at Ni is less sure than the known error says. In our repeats of gradients over 0.3 × 10²¹ V/m² that passed our other checks, our DFT code's and VASP's sizes differed by over a quarter at 17 of 48 sites of Ni, against 4% of the sites of most other elements.", "We haven't compared a gradient at Pt1, Pt2 and Pt3 with measurement, so the known error doesn't cover it."]}, "run_times": {"this_property": ["Our DFT code, r²SCAN single point with electric field gradients (8 atoms, 3,087 k-points): 2.0 min on 4 vCPUs (Intel Xeon).", "Our DFT code, r²SCAN single point with electric field gradients on a coarser k-mesh as a check (8 atoms, 1,575 k-points): 2.8 min on 4 vCPUs (Intel Xeon).", "Our DFT code, r²SCAN single point (8 atoms, 882 k-points): 59 s on 4 vCPUs (AMD EPYC).", "Together these used 23 vCPU-minutes."]}}